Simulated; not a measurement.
{"formula": "Fr2NiH6", "space_group": "Fm-3m", "property": "electric field gradients and quadrupole couplings", "method": {"name": "r²SCAN", "program": "dft", "known_error": "In our tests on 74 crystals, 83 quadrupole couplings of various elements lay typically 10% from the measured ones, and within 25% four times in five, though small ones can be far off."}, "notes": ["The gradients are for atoms at rest. Vzz is the tensor's principal value of largest size. A coupling is the size of eQVzz/h, for the isotope's tabulated quadrupole moment Q (Stone, IAEA, INDC(NDS)-0833, 2021).", "Our tests had no ²H.", "The values leave out spin–orbit coupling.", "The remaining notes are on the crystal's structure and ground state.", "Nearly all the compounds of Fr from which the hull is built are copies of like elements' compounds, so a missing competing phase is likelier than usual.", "The gap in r²SCAN is typically 20 to 30% too narrow, by our tests.", "With spin–orbit coupling a gap in r²SCAN is usually too narrow, so it needn't be nearer the real one than the gap without."], "values": {"sites": {"Fr": {"Vzz_1e21_V_per_m2": 0.0}, "Ni": {"Vzz_1e21_V_per_m2": 0.0}, "H": {"Vzz_1e21_V_per_m2": 1.19, "asymmetry": 0.0, "Vzz_axis": "along ⟨100⟩ (towards a neighbouring Ni)", "isotope": "2H", "quadrupole_coupling_size_MHz": 0.082, "highest_NQR_line_MHz": 0.062}}}, "structure": {"cell": {"a": 8.959}, "sites": [["Fr", "8c", 0.25, 0.25, 0.25], ["Ni", "4a", 0, 0, 0], ["H", "24e", 0.1674, 0, 0]], "relaxed_in": "r²SCAN", "starting_structure": "a guess, made by putting other elements into another crystal's structure, with its cell estimated from like compounds, by learned potentials and a fit to DFT's volumes"}, "ground_state": {"method": "r²SCAN", "program": "dft", "energy_above_hull_meV_per_atom": 0, "magnetic_order": "none"}, "notes_on_the_results": {"notes": ["Among the atoms of H, Vzz lies along 3 different directions."]}, "run_times": {"this_property": ["r²SCAN single point with electric field gradients (9 atoms, 6×6×6 k-mesh): 11 s on 4 vCPUs (Intel Xeon)."]}}